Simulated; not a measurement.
{"material": "amorphous SiO₂/largely crystalline HfO₂ with an oxide layer of 75% Ta and 25% P", "family": "dipole layers between amorphous silica and largely crystalline hafnia", "design": {"dopant": "Ta", "codopant": "P", "share": 25}, "added_cations_1e14_per_cm2": {"P": 1.81, "Ta": 5.44}, "method": "Learned potentials made this structure. NEP89 quenched the two films, and PET-MAD relaxed them, and then, with every mass set to 25 u, melted the middle of the stack at 5000 K, held it at 3200 K for 4.5 ps, cooled it to 1400 K in 9 ps and then to 100 K, and relaxed it. r²SCAN at 500 eV (PAW, Γ point, dipole correction) then relaxed it for up to 12 steps, towards 0.12 eV/Å. Atoms tagged 0 stayed where the potentials put them, and those tagged 2 moved as one body. The undoped stacks' and crystalline oxides' values were calculated beforehand in the DFT code, with the same PAW files. A threshold shift is the vacuum step of a blank, which is the same stack with a layer of HfO₂, less this stack's. In trials with P alone, no chain of bonds joined the silica to the hafnia in 3 of 16 cells. The shift of such a cell is that of two separate faces with the oxide between them, and not of a bonded gate stack.", "check_against_measurements": "This method missed its check: for six elements, differences between mean shifts were 0.32 V off, where 0.25 was allowed and predicting no change gives 0.44. That supports a large change's direction, and not its size. The other quantities are unchecked.", "limits": "There is no silicon channel, gate metal or fixed charge, and the layer was put at the interface by hand. The potentials have no explicit long-range electrostatics. PET-MAD's energies favour large dipoles more than r²SCAN's do, so it probably exaggerates differences between layers. The slab's free faces can set its gap. The melt's height is fixed by an assumed volume for each oxide, which the added thickness mostly repeats.", "note": "This is one small glass. Its step scatters from glass to glass by 0.6 to 1.2 V, depending on the layer, so only the mean of many is a prediction. A state's shares are as the DFT code divides it among the atoms, and another division would give other shares.", "zero_of_the_shifts": "The blank only adds HfO₂ to HfO₂, which should shift nothing, yet its vacuum step lies 0.26 ± 0.05 V from that of the stack with no layer, for an unknown cause. So the zero of these shifts is unsure by about that much, and those from the blank were mostly more negative than the measured ones. This layer's mean shift is negative from the blank and positive from the stack with no layer, so the calculation doesn't show which way it moves a threshold.", "threshold_shift_of_all_cells_V": {"mean": -0.209, "standard_error": 0.077, "cells": 125, "mean_from_the_stack_with_no_layer": 0.042}, "r2SCAN": {"vacuum_step_hafnia_less_silica_eV": -1.289, "slab_gap_eV": 3.904, "highest_filled_state_shares": {"O": 0.95, "Si": 0.0, "Hf": 0.04, "Ta": 0.0, "P": 0.0}, "lowest_empty_state_shares": {"O": 0.37, "Si": 0.0, "Hf": 0.12, "Ta": 0.51, "P": 0.0}, "threshold_shift_V": 0.515, "largest_force_left_eV_per_angstrom": 0.086, "dopants": {"P": {"effective_coordination_number": 3.96, "oxygen_bond_angstrom": 1.531, "share_of_its_oxygens_on_Si": 0.0, "share_of_its_oxygens_on_Hf": 0.5}, "Ta": {"effective_coordination_number": 5.15, "oxygen_bond_angstrom": 1.945, "share_of_its_oxygens_on_Si": 0.15, "share_of_its_oxygens_on_Hf": 0.56}}, "Si_O_Si_bridges": 46, "oxygens_on_one_Si": 4, "O_O_bonds": 0}, "structure_from_the_learned_potentials": {"cell_angstrom": [10.5, 10.5, 30.0], "elements": "O O O O O O Si O O O O Si O Si O O O O O O Si Si O O O Si O O Si Si O O Si O O O Si Si O O O Si O Si O Si O O O O O Si Si Si O O Si Si O Si O Si O Si O O O Si O O O Si O O O Hf O O O Hf Hf Hf O O O Hf Hf O O O O O O O O O O O Hf O O Hf O Hf O Hf O O Hf Hf O O Hf O O Hf Hf Hf O O O O O Hf Hf Hf O O O O O O Hf O O O Hf Hf O O Hf Hf O O O Ta O Ta Ta O O O O O O O P O Ta O Ta O O O O O O O O Ta P O", "tags": "1000110101101101010001000110101111010011010010111001100011011011001000101211222212112122121222211111122121122121211221122221211112122112111222121111111111111111111111111111", "positions_angstrom": [[0.718, 5.594, 13.496], [0.661, 9.747, 8.231], [6.392, 0.08, 5.967], [7.056, 6.276, 7.856], [9.117, 1.418, 11.991], [6.653, 4.53, 9.854], [3.548, 4.322, 8.478], [1.109, 0.975, 12.918], [1.014, 5.761, 5.608], [2.55, 8.415, 9.795], [0.084, 7.901, 16.117], [2.032, 4.522, 5.907], [3.843, 7.057, 11.664], [6.6, 9.514, 10.04], [0.21, 8.219, 6.113], [8.661, 2.179, 9.547], [8.786, 9.761, 6.956], [3.706, 5.356, 9.694], [6.623, 9.384, 8.381], [3.448, 2.837, 9.126], [7.683, 5.137, 8.787], [3.616, 8.526, 11.051], [4.848, 4.446, 7.509], [6.923, 8.059, 6.031], [3.56, 4.6, 5.256], [10.254, 6.411, 9.614], [5.197, 4.814, 11.916], [0.083, 6.417, 8.02], [1.784, 9.785, 9.347], [8.781, 2.547, 7.981], [7.845, 8.786, 10.84], [2.664, 4.687, 12.041], [1.222, 10.12, 12.046], [2.717, 9.415, 12.145], [0.452, 0.403, 5.853], [0.353, 3.416, 11.978], [10.4, 6.648, 6.41], [6.131, 1.59, 6.534], [0.712, 5.636, 10.667], [9.071, 7.153, 12.45], [1.228, 3.154, 5.458], [1.059, 4.878, 12.086], [7.602, 1.926, 7.093], [0.953, 1.858, 6.42], [10.178, 7.947, 10.126], [5.069, 4.354, 5.902], [8.774, 5.809, 9.778], [7.781, 4.946, 12.44], [6.905, 2.724, 11.627], [2.431, 1.623, 7.029], [10.278, 2.245, 7.474], [10.407, 2.078, 12.747], [7.92, 1.698, 10.912], [3.51, 1.493, 8.221], [5.62, 2.829, 5.582], [5.017, 1.381, 7.687], [8.201, 6.191, 13.382], [6.649, 4.299, 11.478], [8.871, 6.285, 5.923], [3.855, 5.476, 11.314], [1.033, 0.079, 10.518], [7.275, 6.494, 6.265], [9.031, 5.861, 14.761], [9.316, 8.366, 11.439], [2.263, 4.556, 7.519], [8.531, 4.134, 7.849], [6.897, 0.542, 10.454], [10.399, 9.663, 6.786], [6.222, 5.468, 5.51], [3.064, 0.186, 9.03], [10.358, 9.265, 12.331], [7.186, 9.444, 6.846], [9.409, 9.315, 18.846], [3.987, 10.192, 24.732], [0.422, 9.121, 20.845], [9.22, 7.945, 20.561], [9.223, 2.545, 22.731], [7.483, 7.751, 24.687], [7.489, 10.194, 24.735], [5.734, 3.792, 24.315], [5.64, 2.686, 20.441], [7.486, 1.134, 23.21], [7.129, 4.08, 20.51], [5.052, 9.106, 18.676], [3.984, 2.499, 24.682], [0.591, 0.097, 19.422], [3.989, 6.379, 23.209], [9.236, 0.015, 22.921], [2.101, 6.509, 19.23], [3.983, 4.942, 24.74], [3.965, 1.34, 21.063], [2.229, 2.538, 22.729], [0.489, 4.938, 24.744], [9.231, 7.792, 22.729], [5.738, 0.016, 22.917], [7.407, 1.503, 21.098], [4.622, 3.337, 18.595], [3.94, 3.911, 20.906], [2.16, 2.78, 20.672], [7.542, 6.706, 21.003], [0.416, 3.865, 20.701], [5.738, 9.044, 24.307], [5.732, 2.542, 22.726], [3.819, 5.34, 19.406], [7.484, 4.943, 24.744], [8.937, 3.013, 20.588], [5.609, 0.838, 19.235], [0.479, 2.496, 24.685], [9.233, 3.793, 24.319], [5.733, 7.839, 20.587], [5.738, 5.263, 22.925], [0.86, 1.24, 21.112], [7.486, 6.382, 23.214], [3.897, 6.688, 21.057], [2.293, 9.375, 19.147], [2.24, 9.041, 24.307], [0.49, 6.376, 23.212], [7.772, 0.263, 19.412], [1.43, 2.464, 16.563], [2.245, 7.788, 22.722], [7.478, 2.5, 24.687], [3.993, 7.749, 24.68], [9.237, 5.266, 22.932], [2.113, 7.914, 20.656], [3.986, 1.13, 23.207], [0.398, 5.292, 19.132], [0.385, 6.596, 21.037], [9.158, 4.22, 18.986], [9.46, 1.36, 19.529], [0.494, 7.747, 24.679], [2.161, 3.969, 18.801], [2.237, 5.26, 22.922], [9.237, 9.045, 24.312], [0.236, 0.266, 17.342], [7.379, 9.152, 20.536], [0.487, 10.188, 24.738], [7.553, 5.542, 18.862], [5.612, 10.442, 17.084], [0.293, 5.225, 16.962], [2.234, 0.012, 22.918], [0.485, 1.128, 23.212], [2.235, 3.792, 24.315], [3.6, 3.993, 16.059], [5.738, 7.791, 22.722], [7.332, 2.315, 18.722], [9.338, 9.291, 16.666], [5.39, 8.972, 15.795], [10.288, 1.704, 16.025], [3.147, 2.686, 17.468], [7.025, 4.246, 17.243], [6.982, 6.766, 17.284], [4.872, 6.079, 15.251], [5.108, 9.086, 10.608], [9.55, 0.072, 15.278], [10.15, 2.486, 14.306], [8.041, 8.45, 15.651], [3.674, 5.561, 16.046], [6.366, 1.881, 16.448], [6.387, 7.386, 15.66], [7.601, 10.256, 17.444], [3.889, 10.413, 19.644], [2.38, 6.124, 15.452], [4.026, 9.184, 21.034], [3.879, 0.984, 17.074], [6.854, 6.928, 13.873], [2.409, 1.421, 19.073], [3.888, 5.989, 17.474], [8.788, 2.546, 16.758], [5.668, 6.198, 19.409], [0.351, 6.148, 15.388], [7.302, 2.763, 17.253], [9.286, 6.69, 18.97]]}, "structure_after_r2SCAN": {"cell_angstrom": [10.5, 10.5, 30.0], "elements": "O O O O O O Si O O O O Si O Si O O O O O O Si Si O O O Si O O Si Si O O Si O O O Si Si O O O Si O Si O Si O O O O O Si Si Si O O Si Si O Si O Si O Si O O O Si O O O Si O O O Hf O O O Hf Hf Hf O O O Hf Hf O O O O O O O O O O O Hf O O Hf O Hf O Hf O O Hf Hf O O Hf O O Hf Hf Hf O O O O O Hf Hf Hf O O O O O O Hf O O O Hf Hf O O Hf Hf O O O Ta O Ta Ta O O O O O O O P O Ta O Ta O O O O O O O O Ta P O", "tags": "1000110101101101010001000110101111010011010010111001100011011011001000101211222212112122121222211111122121122121211221122221211112122112111222121111111111111111111111111111", "positions_angstrom": [[0.227, 5.42, 13.306], [0.661, 9.747, 8.231], [6.392, 0.08, 5.967], [7.056, 6.276, 7.856], [9.042, 1.199, 11.834], [6.588, 4.461, 9.75], [3.548, 4.322, 8.478], [0.976, 0.884, 12.959], [1.014, 5.761, 5.608], [2.53, 8.398, 9.799], [-0.533, 7.905, 15.832], [2.032, 4.522, 5.907], [3.779, 6.99, 11.691], [6.542, 9.481, 10.019], [0.21, 8.219, 6.113], [8.6, 2.136, 9.52], [8.786, 9.761, 6.956], [3.598, 5.351, 9.706], [6.623, 9.384, 8.381], [3.448, 2.837, 9.126], [7.683, 5.137, 8.787], [3.582, 8.459, 11.066], [4.848, 4.446, 7.509], [6.923, 8.059, 6.031], [3.56, 4.6, 5.256], [10.219, 6.374, 9.598], [5.033, 4.622, 11.822], [0.083, 6.417, 8.02], [1.786, 9.78, 9.35], [8.781, 2.547, 7.981], [7.844, 8.829, 10.767], [2.496, 4.706, 12.115], [1.189, 10.039, 12.074], [2.693, 9.354, 12.172], [0.452, 0.403, 5.853], [0.318, 3.223, 11.808], [10.4, 6.648, 6.41], [6.131, 1.59, 6.534], [0.655, 5.484, 10.557], [8.772, 7.267, 12.543], [1.228, 3.154, 5.458], [0.878, 4.744, 12.001], [7.602, 1.926, 7.093], [0.953, 1.858, 6.42], [10.166, 7.867, 10.208], [5.069, 4.354, 5.902], [8.721, 5.828, 9.792], [7.627, 4.973, 12.209], [6.875, 2.668, 11.6], [2.431, 1.623, 7.029], [10.278, 2.245, 7.474], [10.271, 1.942, 12.604], [7.824, 1.616, 10.84], [3.51, 1.493, 8.221], [5.62, 2.829, 5.582], [5.017, 1.381, 7.687], [7.806, 6.191, 13.227], [6.506, 4.204, 11.357], [8.871, 6.285, 5.923], [3.714, 5.411, 11.333], [1.029, 0.028, 10.55], [7.275, 6.494, 6.265], [8.496, 5.765, 14.636], [9.244, 8.345, 11.46], [2.263, 4.556, 7.519], [8.531, 4.134, 7.849], [6.731, 0.525, 10.411], [10.399, 9.663, 6.786], [6.222, 5.468, 5.51], [3.064, 0.186, 9.03], [10.352, 9.152, 12.363], [7.186, 9.444, 6.846], [8.638, 9.232, 18.474], [3.192, 10.109, 24.376], [-0.365, 9.034, 20.502], [8.434, 7.86, 20.207], [8.428, 2.462, 22.375], [6.688, 7.669, 24.331], [6.694, 10.111, 24.379], [4.939, 3.71, 23.959], [4.87, 2.584, 20.102], [6.691, 1.051, 22.854], [6.362, 3.977, 20.154], [4.275, 9.025, 18.264], [3.19, 2.416, 24.326], [-0.184, 0.019, 19.102], [3.194, 6.296, 22.853], [8.441, -0.068, 22.565], [1.359, 6.425, 18.889], [3.188, 4.859, 24.384], [3.175, 1.235, 20.696], [1.434, 2.456, 22.374], [-0.306, 4.856, 24.389], [8.436, 7.71, 22.373], [4.943, -0.067, 22.562], [6.63, 1.412, 20.735], [3.867, 3.226, 18.291], [3.168, 3.824, 20.589], [1.393, 2.698, 20.335], [6.778, 6.619, 20.661], [-0.357, 3.777, 20.372], [4.944, 8.961, 23.951], [4.937, 2.459, 22.371], [3.067, 5.254, 19.095], [6.689, 4.86, 24.388], [8.168, 2.915, 20.226], [4.862, 0.73, 18.908], [-0.316, 2.414, 24.329], [8.438, 3.71, 23.963], [4.956, 7.77, 20.232], [4.943, 5.18, 22.569], [0.054, 1.171, 20.768], [6.691, 6.299, 22.859], [3.114, 6.61, 20.719], [1.5, 9.291, 18.791], [1.445, 8.958, 23.952], [-0.305, 6.293, 22.856], [6.987, 0.177, 19.032], [0.666, 2.405, 16.339], [1.45, 7.705, 22.367], [6.684, 2.417, 24.332], [3.198, 7.666, 24.324], [8.442, 5.184, 22.576], [1.349, 7.844, 20.295], [3.191, 1.047, 22.851], [-0.361, 5.22, 18.847], [-0.387, 6.512, 20.682], [8.407, 4.132, 18.627], [8.677, 1.268, 19.168], [-0.3, 7.664, 24.323], [1.426, 3.88, 18.493], [1.443, 5.178, 22.566], [8.442, 8.962, 23.956], [-0.517, 0.225, 17.031], [6.6, 9.054, 20.155], [-0.308, 10.105, 24.382], [6.788, 5.45, 18.527], [4.848, 10.33, 16.681], [-0.27, 5.207, 16.708], [1.439, -0.07, 22.563], [-0.31, 1.046, 22.856], [1.44, 3.709, 23.959], [2.872, 3.889, 15.733], [4.944, 7.708, 22.367], [6.572, 2.222, 18.34], [8.644, 9.228, 16.336], [4.709, 8.849, 15.391], [9.524, 1.658, 15.74], [2.391, 2.593, 17.159], [6.202, 4.176, 16.914], [6.235, 6.711, 16.979], [4.282, 5.886, 14.923], [5.082, 8.981, 10.604], [8.82, 0.036, 14.955], [9.713, 2.433, 14.044], [7.383, 8.327, 15.346], [3.063, 5.445, 15.734], [5.528, 1.82, 16.094], [5.725, 7.268, 15.311], [6.826, 10.189, 17.06], [3.109, 10.344, 19.228], [1.826, 6.138, 15.168], [3.25, 9.097, 20.624], [3.092, 0.834, 16.852], [6.342, 6.774, 13.569], [1.616, 1.34, 18.744], [3.272, 5.857, 17.165], [7.948, 2.507, 16.307], [4.913, 6.111, 19.108], [-0.185, 6.132, 15.157], [6.488, 2.695, 16.882], [8.523, 6.602, 18.629]]}, "run_times": ["melt and quench of 2 cells with the learned potential PET-MAD, 64 runs (172 atoms): 3,131 to 8,071 s each on 4 vCPUs (AMD EPYC).", "r²SCAN relaxation, 128 runs (172 atoms): 114 to 1,486 s each on 16 vCPUs (AMD EPYC, Intel Xeon).", "HSE06 single point, 4 runs (172 atoms): 612 to 1,026 s each on 16 vCPUs (AMD EPYC, Intel Xeon)."]}